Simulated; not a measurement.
{"formula": "BaAg2Se2", "space_group": "P-3m1", "property": "Seebeck coefficient against doping and temperature", "of": {"carriers": "electrons"}, "method": {"name": "Boltzmann equation at a constant relaxation time, on HSE06's bands with spin–orbit coupling, as our own script fitted them to its levels and r²SCAN's", "program": "The DFT code and BoltzTraP2 26.3.1", "known_error": "In our only tests with gaps over 1 eV in r²SCAN, on three oxides and TiCoSb, whose gaps reach 2.2 eV, it fell short of all 14 measured coefficients, typically by a third."}, "notes": ["BoltzTraP2 interpolated the bands from 92 k-points that symmetry leaves distinct, and misses further points near the edges by about 1 meV.", "Each mass is that of one parabolic band with as many electrons and the same conductivity or Seebeck coefficient.", "The values without an axis are for grains of all orientations side by side.", "While one sign of carrier conducts, the coefficient depends on how the relaxation time changes with energy, and not on its length. The second set of values has scattering in proportion to the density of states, which in doped crystals missed measurements by more, nearly always falling short, and sometimes had the wrong sign.", "The highest power factor is sought among the dopings of 10¹⁷ to 10²¹ per cm³ that give the coefficient the carriers' own sign, and leave the Fermi level within 0.5 eV of the gap.", "Doping only moves the Fermi level in the static crystal's bands, which is crude at 10²¹ per cm³. Phonon drag and polarons are left out, and whether the crystal can be so doped or so heated isn't calculated.", "The remaining notes are on the crystal's structure and ground state.", "r²SCAN+rVV10 puts Cu's and Ag's filled d levels too high, so such a compound's gap is typically 0.6 to 1.1 eV too narrow, and can close."], "caution": "Some of these results are doubtful; see the notes after them.", "structure": {"cell": {"a": 4.512, "c": 7.425}, "sites": [["Ag", "2d", "1/3", "2/3", 0.3744], ["Ba", "1a", 0, 0, 0], ["Se", "2d", "1/3", "2/3", 0.7434]], "relaxed_in": "r²SCAN+rVV10", "starting_structure": "a calculated one from the Alexandria database"}, "values": {"net_doping_per_cm3": [1e+18, 1e+19, 1e+20, 1e+21], "seebeck_coefficient_microvolt_per_K": {"300 K": [-264, -100, -27, null], "600 K": [-354, -171, -54, null], "900 K": [-411, -222, -81, null]}, "seebeck_coefficient_with_scattering_by_density_of_states_microvolt_per_K": {"300 K": [-213, -64, -7, null], "600 K": [-298, -120, -16, null], "900 K": [-350, -163, -29, null]}, "seebeck_coefficient_by_axis_microvolt_per_K": {"a": {"300 K": [-263, -100, -27, null], "600 K": [-353, -170, -53, null], "900 K": [-410, -220, -79, null]}, "c": {"300 K": [-265, -102, -29, null], "600 K": [-357, -174, -57, null], "900 K": [-414, -225, -85, null]}}, "conductivity_over_relaxation_time_1e18_per_ohm_m_s": {"300 K": [0.16, 1.5, 11, null], "600 K": [0.15, 1.4, 11, null], "900 K": [0.14, 1.3, 11, null]}, "conductivity_over_relaxation_time_by_axis_1e18_per_ohm_m_s": {"a": {"300 K": [0.17, 1.6, 11, null], "600 K": [0.16, 1.5, 11, null], "900 K": [0.14, 1.4, 11, null]}, "c": {"300 K": [0.15, 1.4, 11, null], "600 K": [0.14, 1.3, 11, null], "900 K": [0.13, 1.3, 10, null]}}, "undoped_seebeck_coefficient_microvolt_per_K": {"900 K": -540}, "undoped_seebeck_coefficient_with_scattering_by_density_of_states_microvolt_per_K": {"900 K": -846}, "undoped_seebeck_coefficient_by_axis_microvolt_per_K": {"a": {"900 K": -538}, "c": {"900 K": -544}}, "undoped_conductivity_over_relaxation_time_1e18_per_ohm_m_s": {"900 K": 0.00035}, "undoped_conductivity_over_relaxation_time_by_axis_1e18_per_ohm_m_s": {"a": {"900 K": 0.00036}, "c": {"900 K": 0.00033}}, "undoped_carriers_of_each_sign_per_cm3": {"900 K": 2100000000000000.0}, "fermi_level_above_the_conduction_band_bottom_eV": {"300 K": [-0.01, 0.09, 0.38, null], "600 K": [-0.08, 0.07, 0.38, null], "900 K": [-0.18, 0.02, 0.36, null]}, "conductivity_mass_in_electron_masses": {"300 K": [0.17, 0.18, 0.25, null], "600 K": [0.19, 0.2, 0.26, null], "900 K": [0.2, 0.21, 0.27, null]}, "seebeck_mass_in_electron_masses": {"300 K": [0.16, 0.17, 0.2, null], "600 K": [0.17, 0.17, 0.2, null], "900 K": [0.18, 0.18, 0.2, null]}, "highest_power_factor_over_relaxation_time_1e10_W_per_m_K2_s": {"300 K": 1.6, "600 K": 4.4, "900 K": 7.8}, "doping_at_that_power_factor_per_cm3": {"300 K": 6e+18, "600 K": 2e+19, "900 K": 3e+19}, "seebeck_coefficient_at_that_power_factor_microvolt_per_K": {"300 K": -132, "600 K": -138, "900 K": -138}, "gap_of_these_bands_eV": 1.5}, "ground_state": {"method": "r²SCAN+rVV10", "program": "dft", "energy_above_hull_meV_per_atom": 18, "magnetic_order": "none"}, "notes_on_the_results": {"notes": ["The bands are r²SCAN's, corrected by a fit to HSE06's own levels at 50 k-points. Near the edges the fit misses a point that is left out of it by about 2 meV, on average.", "The bands have a gap of 1.50 eV, against a gap of 1.04 eV in r²SCAN with spin–orbit coupling.", "Within 0.3 eV of their bottom, the conduction bands have minima at Γ (one valley).", "The undoped values hang on the gap, and the coefficient above all on the assumption that electrons and holes have the same relaxation time. At 900 K they hold only for a perfect crystal, since a real one's defects can outnumber so few carriers. At 900 K the coefficient can be tens of μV/K off, since the sums count no state over 18 kT from the Fermi level. At 300 and 600 K the gap is too wide for the sums to give them.", "A null Seebeck coefficient at one doping is where the Fermi level would lie over 0.5 eV beyond the gap, which wasn't calculated.", "The remaining notes are on the crystal's structure and ground state.", "The crystal lies 18 meV per atom above another structure of this formula, one built by analogy with a form of BaAg₂Te₂, in space group Pnma."]}, "run_times": {"this_property": ["r²SCAN single point, 2 runs (5 atoms): 5 s (75 k-points) and 6 s (320 k-points) on 4 vCPUs (AMD EPYC).", "r²SCAN single point with band energies, 2 runs (5 atoms, 75 k-points): 6 s (bands at 7 k-points) and 11 s (bands at 68 k-points) on 4 vCPUs (AMD EPYC).", "r²SCAN+SOC single point with band energies, 5 runs (5 atoms, 75 k-points): from 9 s (bands at 4 k-points) to 28 s (bands at 40 k-points) on 4 vCPUs (Intel Xeon), summing to 75 s.", "r²SCAN+SOC single point with band energies (5 atoms, 75 k-points, bands at 57 k-points): 11 s on 16 vCPUs (Intel Xeon).", "Gaussian-process model of a hybrid's correction to the bands, 3 runs: 1 s each on 4 vCPUs (AMD EPYC), summing to 3 s.", "HSE06+SOC single point with band energies, 2 runs (5 atoms, 36 k-points, light settings): 63 s (bands at 24 k-points) and 2.1 min (bands at 19 k-points) on 16 vCPUs (Intel Xeon).", "BoltzTraP2, band interpolation and Boltzmann transport (5 atoms, 6 bands, 92 irreducible k-points): 4 s on 4 vCPUs (AMD EPYC).", "BoltzTraP2, band interpolation and search for valleys (5 atoms, 6 bands, 92 irreducible k-points): 2 s on 4 vCPUs (AMD EPYC).", "Together these used 61 vCPU-minutes."]}}